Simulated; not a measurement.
{"formula": "Zr6PtZn5", "space_group": "Immm", "property": "magnetic ground state among collinear orders", "method": {"name": "r²SCAN", "program": "dft", "known_error": "On metals with no moment on V to Ni or in an f shell in our tests, it told rightly whether a magnet has a net moment or is an antiferromagnet in 4 of 7, gave moments to 7 of 18 that have no magnetic order, and made weak magnets' moments several times too large. Its competing phases and elements may have used any of our builds. Put on one zero, their energies agreed within 0.13 meV per atom in nine of ten, but about one magnetic run in fifty ended in another state."}, "notes": ["The moments are spins alone, and a site's is that within a sphere whose radius is about 0.4 of its atom's shortest bond.", "A label such as Zr1 counts that element's sites, in the structure's order.", "The values with spin–orbit coupling rest on a further run, with no atom moved and the spins started along c. All the others leave it out.", "The polarisation is averaged over about 0.1 eV."], "caution": "Some of these results are doubtful; see the notes after them.", "structure": {"cell": {"a": 4.73, "b": 6.564, "c": 14.248}, "sites": [["Zr", "4g", 0, 0.2509, 0], ["Zr", "8l", 0, 0.2497, 0.3334], ["Pt", "2b", 0, 0.5, 0.5], ["Zn", "2c", 0.5, 0.5, 0], ["Zn", "4i", 0, 0, 0.1695], ["Zn", "4j", 0.5, 0, 0.3325]], "relaxed_in": "r²SCAN", "starting_structure": "a calculated one from the Alexandria database"}, "values": {"magnetic_order": "ferromagnetic", "kind_of_order_is_decided_in_this_method": false, "net_moment_μB_per_formula_unit": 0.65, "magnetisation_T": 0.034, "site_moments_μB": {"Zr1": 0.11, "Pt": 0.12}, "spin_polarisation_at_fermi_level_percent": 2, "with_spin_orbit": {"net_spin_moment_μB_per_formula_unit": 0.67}, "without_it_on_the_same_k_points": {"net_spin_moment_μB_per_formula_unit": 0.72}, "list_of_orders": [{"order": "parallel spins", "energy_meV_per_magnetic_atom": 0}, {"order": "no moments", "energy_meV_per_magnetic_atom": 1.9}]}, "ground_state": {"method": "r²SCAN", "program": "dft", "energy_above_hull_meV_per_atom": 65}, "notes_on_the_results": {"notes": ["By their coarse meshes of k-points, the list's energies can be several meV off.", "The magnetic order is undecided, since the lowest states are too close to rank with confidence. One of them has no moments, and the values are for another. DFT often gives a metal weak moments that the real one lacks, so this one's may not be real.", "No state is clearly lower than this one, of those found from six collinear starts. The list's distances and energies, per magnetic atom, are from rougher runs with fewer k-points, on the structure relaxed from parallel spins. With the two compared states relaxed and with the full k-points, the best other state lies 0.7 meV per magnetic atom higher. One rougher run, whose opposed spins are slight within the atomic spheres, ended level with parallel spins, and isn't counted among the other states. The atoms that count as magnetic here are 1/3 of the Zr and all of the Pt."]}}